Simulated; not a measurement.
{"formula": "YbFe(PO4)2", "space_group": "C2/m", "property": "relaxed structure and formation energy", "method": {"name": "r²SCAN+U (U = 2.5 eV on Fe)", "program": "dft", "known_error": "On oxides and halides with a U in our tests, it missed measured formation enthalpies by 0.03 eV per atom and volumes by 1% on average."}, "notes": ["The hull is built from a list of measured and predicted phases of these elements, in the same method. Most of those were relaxed by a learned potential and then loosely by DFT, which in a few left the potential's cell as it was.", "The energies of the metals with a U, and of O₂, F₂ and Cl₂, each have a shift that is fitted to measured formation enthalpies.", "A label such as O1 counts that element's sites, in the structure's order.", "Through its 6 O, Yb shares edges with 2 Fe, and corners with 6 P. Through its 6 O, Fe shares edges with 2 Yb, and corners with 6 P. Through its 4 O, P shares corners with 3 Yb and 3 Fe.", "The formation energy is relative to fcc Yb, Fe's fitted energy, black P (measured enthalpies usually start from red P or else from white P, which lies higher) and O₂'s fitted energy.", "Our list of phases has no other structure of this formula, so none was compared.", "r²SCAN binds trivalent Yb too weakly, by about 0.6 eV for each Yb atom beyond its usual error, and divalent YbCl₂ by 0.4, in our tests against measurement. It also puts Yb's filled 4f levels too high, which narrows the gap of a compound of divalent Yb or closes it.", "Its gap is called direct or indirect in the zone of the magnetic cell, which is twice as large as the crystal's primitive cell and folds its bands.", "Beside the open 4f shell of trivalent Ce, Eu or Yb, the gap in r²SCAN+U usually opens at the 4f levels, and was 4 to 8 times too narrow in our tests on five oxides.", "r²SCAN+U can choose the wrong magnetic order, or give one to a crystal that really has none."], "caution": "Some of these results are doubtful; see the notes after them.", "structure": {"cell": {"a": 7.916, "b": 5.279, "c": 6.79, "beta": 91.49}, "sites": [["Yb", "2a", 0, 0, 0], ["Fe", "2c", 0, 0, 0.5], ["P", "4i", 0.357, 0, 0.7341], ["O", "4i", 0.2386, 0, 0.5556], ["O", "4i", 0.2699, 0, 0.9312], ["O", "8j", 0.0297, 0.2581, 0.2714]], "relaxed_in": "r²SCAN+U (U = 2.5 eV on Fe)", "before_relaxation": {"source": "a calculated one from the Alexandria database", "space_group": "C2/m", "cell": {"a": 7.847, "b": 5.219, "c": 6.91, "beta": 92.25}, "sites": [["Yb", "2a", 0, 0, 0], ["Fe", "2c", 0, 0, 0.5], ["P", "4i", 0.3617, 0, 0.7203], ["O", "4i", 0.2363, 0, 0.5429], ["O", "4i", 0.288, 0, 0.9199], ["O", "8j", 0.024, 0.2525, 0.2915]]}}, "values": {"formation_energy_eV_per_atom": -2.648, "energy_above_hull_meV_per_atom": 39, "band_gap_eV": 0.66, "gap_is_direct": false, "least_direct_gap_eV": 0.68, "density_g_per_cm3": 4.9, "volume_Å3_per_atom": 11.82, "magnetic_order": "antiferromagnetic", "kind_of_order_is_decided_in_this_method": true, "net_moment_μB_per_formula_unit": 0.0, "dimensions_of_bonding": 3, "is_polar": false, "nearest_neighbours_Å": {"P–O": 1.51, "Fe–O": 1.92, "Yb–O": 2.2}, "neighbours": {"Yb": "6 O (2 at 2.20 and 4 at 2.30 Å) [YbO₆ octahedron, angles 73 to 107°]", "Fe": "6 O (2 at 1.92 and 4 at 2.08 Å) [FeO₆ octahedron, angles 82 to 98°]", "P": "4 O (1 at 1.51, 1 at 1.52 and 2 at 1.56 Å)", "O1": "1 P at 1.51 Å and 1 Fe at 1.92 Å (P–O–Fe 138°)", "O2": "1 P at 1.52 Å and 1 Yb at 2.20 Å", "O3": "1 P at 1.56 Å, 1 Fe at 2.08 Å and 1 Yb at 2.30 Å"}, "shortest_distances_of_other_pairs_Å": {"Yb–Fe": 3.4}, "lowest_mixture_of_other_formulas": [{"formula": "YbPO4", "space_group": "I4_1/amd", "share_of_atoms": 0.5, "formation_energy_eV_per_atom": -3.178, "structure_is_from": "the Materials Project"}, {"formula": "FePO4", "space_group": "P-1", "share_of_atoms": 0.5, "formation_energy_eV_per_atom": -2.197, "structure_is_from": "the Materials Project"}], "energy_above_that_mixture_meV_per_atom": 39}, "notes_on_the_results": {"notes": ["DFT reaches this structure both by itself and after a learned potential has taken the relaxation's first steps. No distortion of lower symmetry was looked for, except any that an order of spins or orbitals brings, so the crystal may be unstable against one.", "The FePO₄ in the mixture lies 17 meV per atom below a measured form, which is in space group P3_121 (COD 1518115).", "In its magnetic order, a distortion strains the crystal by up to 0.4%, which is averaged out in the structure that is given.", "Occupations of the d shells' natural orbitals, out of 1 for each spin, with U = 2.5 eV on Fe: Fe, majority 1.00 × 3, 0.99 × 2 and minority 0.24, 0.20, 0.12, 0.09, 0.05.", "Its bands and formation energy have no values with spin–orbit coupling, since the run with it ended with other moments than the run without, which may or may not be the coupling's doing. In r²SCAN+U their gaps are 0.66 eV with it and 0.66 eV without it, on their own k-mesh."]}, "run_times": {"relaxation_and_ground_state": ["The learned potential PET-OMat, first guess at the structure, which DFT may not use (12 atoms): 8 s on 4 vCPUs (Intel Xeon).", "r²SCAN+U single point, 15 runs (12 atoms): from 53 s (144 k-points, light settings) to 12 min (75 k-points, spin-polarised) on 4 vCPUs (Intel Xeon), summing to 47 min.", "r²SCAN+U single point, 45 runs (spin-polarised): from 31 s (24 atoms, 72 k-points, light settings) to 6.5 min (24 atoms, 144 k-points) on 16 vCPUs, summing to 70 min.", "r²SCAN+U relaxation, 16 runs (spin-polarised): from 48 s (12 atoms, 144 k-points, 2 steps) to 9.9 min (12 atoms, 128 k-points, 12 steps) on 16 vCPUs (Intel Xeon), summing to 57 min.", "r²SCAN+U relaxation, 3 runs (24 atoms, spin-polarised): from 8.7 min (72 k-points, 9 steps) to 17 min (144 k-points, 11 steps) on 32 vCPUs (Intel Xeon), summing to 38 min.", "r²SCAN+U search for the lowest filling of the orbitals (12 atoms, 18 k-points, spin-polarised, light settings): 95 s on 4 vCPUs (Intel Xeon).", "r²SCAN+U relaxation, with its SCF unconverged, 5 runs (spin-polarised): from 50 s (12 atoms, 128 k-points) to 3.8 min (24 atoms, 144 k-points) on 16 vCPUs (Intel Xeon), summing to 9.0 min.", "r²SCAN+U single point with band energies, 4 runs (24 atoms, spin-polarised): from 1.9 min (48 k-points, bands at 11 k-points) to 6.9 min (144 k-points, bands at 249 k-points) on 16 vCPUs (Intel Xeon), summing to 17 min.", "r²SCAN+U+SOC single point with band energies (24 atoms, 48 k-points, bands at 11 k-points): 38 min on 16 vCPUs (Intel Xeon).", "Together these used 75 vCPU-hours."]}}